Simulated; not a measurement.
{"formula": "Sr2Ag4Ga3Sn", "space_group": "P-4m2", "property": "relaxed structure and formation energy", "method": {"name": "r²SCAN", "program": "dft", "known_error": "On alloys and other crystals with few anions or none in our tests, it missed measured formation enthalpies by 0.05 eV per atom and volumes by 1.5% on average. Its competing phases and elements may have used any of our builds. Put on one zero, their energies agreed within 0.13 meV per atom in nine of ten, but about one magnetic run in fifty ended in another state."}, "notes": ["A learned potential took the relaxation's first steps, and DFT finished it. No distortion of lower symmetry was looked for, except any that an order of spins or orbitals brings, so the crystal may be unstable against one.", "The values with spin–orbit coupling rest on a further run, with no atom moved. All the others leave it out.", "The hull is built from a list of measured and predicted phases of these elements, in the same method. Most of those were relaxed by a learned potential and then loosely by DFT, which in a few left the potential's cell as it was.", "In our tests the cohesive energies of 22 transition metals missed by 0.4 eV per atom on average, and a compound carries its elements' errors in proportion.", "The states at the Fermi level are averaged over about 0.1 eV.", "A label such as Ag1 counts that element's sites, in the structure's order.", "The formation energy is relative to fcc Sr (ferromagnetic in r²SCAN, unlike the real metal; the moments lower that metal by about 8 meV per Sr atom), fcc Ag, α-Ga and grey Sn.", "Our list of phases has no other structure of this formula, so none was compared.", "r²SCAN puts grey tin, the reference for Sn, about 0.1 eV per atom too far below white tin, the metal (against the real difference in Mehl et al., arXiv:2010.07168). So a metal's formation energy can be about 0.1 eV too high for each Sn atom, as our fit to measured intermetallics also finds, with a wide scatter. That changes its energy above the hull only where elemental Sn is a competing phase."], "structure": {"cell": {"a": 4.544, "c": 10.991}, "sites": [["Sr", "2g", 0, 0.5, 0.2436], ["Ag", "1a", 0, 0, 0], ["Ag", "1b", 0.5, 0.5, 0], ["Ag", "2g", 0, 0.5, 0.6458], ["Ga", "1c", 0.5, 0.5, 0.5], ["Ga", "2g", 0, 0.5, 0.8808], ["Sn", "1d", 0, 0, 0.5]], "relaxed_in": "r²SCAN", "before_relaxation": {"source": "a calculated one from the Alexandria database", "space_group": "P-4m2", "cell": {"a": 4.565, "c": 11.218}, "sites": [["Sr", "2g", 0, 0.5, 0.2419], ["Ag", "1a", 0, 0, 0], ["Ag", "1b", 0.5, 0.5, 0], ["Ag", "2g", 0, 0.5, 0.6468], ["Ga", "1c", 0.5, 0.5, 0.5], ["Ga", "2g", 0, 0.5, 0.8792], ["Sn", "1d", 0, 0, 0.5]]}}, "values": {"formation_energy_eV_per_atom": -0.319, "energy_above_hull_meV_per_atom": 68, "cohesive_energy_eV_per_atom": 3.0, "band_gap_eV": 0.0, "states_at_fermi_level_per_eV_per_atom": 0.41, "unenhanced_sommerfeld_coefficient_mJ_per_K2_per_mol_of_atoms": 0.98, "density_g_per_cm3": 6.84, "volume_Å3_per_atom": 22.7, "magnetic_order": "none", "formation_energy_with_spin_orbit_eV_per_atom": -0.32, "band_gap_with_spin_orbit_eV": 0.0, "states_at_fermi_level_with_spin_orbit_per_eV_per_atom": 0.41, "dimensions_of_bonding": 3, "is_polar": false, "nearest_neighbours_Å": {"Ag–Ga": 2.58, "Ag–Sn": 2.78, "Sr–Ag": 3.44}, "neighbours": {"Sr": "8 Ag (4 at 3.44 and 4 at 3.51 Å), 6 Ga (4 at 3.49 and 2 at 3.62 Å) and 2 Sn at 3.62 Å", "Ag1 and Ag2": "4 Ga at 2.62 Å, 4 Ag at 3.21 Å and 4 Sr at 3.51 Å [distorted cuboctahedron]", "Ag3": "3 Ga (1 at 2.58 and 2 at 2.78 Å), 2 Sn at 2.78 Å and 4 Sr at 3.44 Å", "Ga1": "4 Ag at 2.78 Å, 4 Sn at 3.21 Å and 4 Sr at 3.62 Å [distorted cuboctahedron]", "Ga2": "5 Ag (1 at 2.58 and 4 at 2.62 Å) and 4 Sr at 3.49 Å", "Sn": "4 Ag at 2.78 Å, 4 Ga at 3.21 Å and 4 Sr at 3.62 Å [distorted cuboctahedron]"}, "lowest_mixture_of_other_formulas": [{"formula": "SrAgGa3", "space_group": "I-4m2", "share_of_atoms": 0.5, "formation_energy_eV_per_atom": -0.428, "structure_is_by_analogy": true}, {"formula": "SrAgSn", "space_group": "Imm2", "share_of_atoms": 0.3, "formation_energy_eV_per_atom": -0.578, "structure_is_by_analogy": true}, {"formula": "Ag", "share_of_atoms": 0.2}], "energy_above_that_mixture_meV_per_atom": 68}, "notes_on_the_results": {"notes": ["No lower state came from starting with parallel or opposed spins."]}, "run_times": {"relaxation_and_ground_state": ["The learned potential PET-MAD, first guess at the structure, which DFT may not use (10 atoms): 12 s on 4 vCPUs (AMD EPYC).", "r²SCAN single point, 10 runs: from 11 s (10 atoms, 144 k-points, light settings) to 43 s (20 atoms, 72 k-points, spin-polarised, light settings) on 4 vCPUs (AMD EPYC), summing to 4.1 min.", "r²SCAN single point (20 atoms, 72 k-points, spin-polarised, light settings): 28 s on 16 vCPUs (AMD EPYC).", "r²SCAN relaxation (10 atoms, 192 k-points, 4 steps): 11 s on 16 vCPUs (AMD EPYC).", "r²SCAN single point with band energies (10 atoms, 196 k-points, bands at 121 k-points): 20 s on 16 vCPUs (AMD EPYC).", "r²SCAN single point with density of states (10 atoms, 147 k-points, 1,176-point k-mesh for the density of states): 21 s on 16 vCPUs (AMD EPYC).", "r²SCAN+SOC single point with density of states (10 atoms, 147 k-points, 1,176-point k-mesh for the density of states): 47 s on 16 vCPUs (AMD EPYC).", "Together these used 51 vCPU-minutes."]}}